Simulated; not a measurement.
{"material": "amorphous Al₅₉B₂₅Ti₁₆ oxide", "family": "silicate glasses and oxynitrides", "design": {"base": "Al", "second": "Ti", "second_percent": 16, "third": "B", "third_percent": 25, "fourth": null, "fourth_percent": 0, "nitrogen": 0}, "nominal_atomic_percent": {"Al": 22.87, "B": 9.69, "O": 61.24, "Ti": 6.2}, "method": "One cell of this glass, which learned potentials quenched from the melt and DFT then relaxed. One cell's values scatter about the glass's. Springs kept the hot anions from pairing. So fast a quench leaves more disorder than a real glass has, and the composition may really crystallise or unmix. VASP then calculated the cells in r²SCAN+rVV10 at one k-point, without spin. A cell counts as relaxed if no force is over 0.15 eV/Å. A learned potential proposes how the ions follow a strain or a field, and directions in which it slides are pinned. That can leave one cell's modulus a fifth too high. The moduli are Voigt's averages, an upper bound. Neighbours are counted within 1.32 times the cation's usual distance to its three nearest anions, and their means are over the cations. The mean bond length averages each kind of bond's median. The formation energy is from the elements' crystals and molecules, whose runs had their own cutoff and k-meshes, with no correction. The electrons' responses are plain r²SCAN's. The spectrum is of independent electrons on a finer mesh, with the empty bands raised by HSE06's shift. Tauc's line is fitted where α is 30,000 to 200,000 per cm, and no gap is given where it ends well below the cells' lowest transitions. The index is at 633 nm, from ε∞ in a finite field, with that spectrum's dispersion.", "check_against_measurements": {"summary": "Against measurements on dense films and bulk glasses of oxides and oxynitrides, this method's mean error, and its root-mean-square error in a change, were: density 1% low and 5% (45 cases); Young's modulus 18% low and 21% (29 cases); index 1% high and 3% (34 cases); dielectric constant κ 3% low and 37% (76 cases); Tauc gap 13% low and 23% (31 cases, and 1 with no value). Over amorphous materials of all sorts, they were 1% high and 2% for 50 bond lengths, and 1% high and 13% for 53 coordination numbers. No formation energy or thermal conductivity was compared.", "properties": {"density": {"bar": "met", "least_change_taken_as_resolved": "12%"}, "Young's modulus": {"bar": "missed, with an error in a change of 21% (23% among films), against a bar of 11% and 64% for predicting no change", "least_change_taken_as_resolved": "26%"}, "refractive index": {"bar": "missed, with an error in a change of 4.1% among films, against a bar of 3.5% and 19% for predicting no change", "least_change_taken_as_resolved": "7%"}, "dielectric constant κ": {"bar": "missed, with an error in a change of 37% (45% among films), against a bar of 15% and 90% for predicting no change", "least_change_taken_as_resolved": "57%"}, "Tauc gap": {"bar": "missed, with an error in a change of 23%, against a bar of 9% and 39% for predicting no change", "least_change_taken_as_resolved": "26%"}, "mean bond length": {"bar": "missed, with an error in a change of 2.7% among films, against a bar of 2% and 22% for predicting no change", "least_change_taken_as_resolved": "4%"}, "mean coordination number": {"bar": "missed, with an error in a change of 13% (15% among films), against a bar of 10% and 69% for predicting no change", "least_change_taken_as_resolved": "17%"}}}, "atoms_in_the_cell": {"Al": 22, "B": 10, "O": 60, "Ti": 6}, "density_g_per_cm3": 2.933, "youngs_modulus_gpa": 92.531, "mean_coordination": 4.158, "mean_bond_length_angstrom": 1.744, "formation_energy_ev_per_atom": -3.02, "bulk_modulus_gpa": 77.547, "shear_modulus_gpa": 35.558, "failures": [], "structure_from_the_learned_potential": {"cubic_cell_side_angstrom": 10.34, "positions_angstrom": {"Al": [[2.109, 5.496, 5.7], [4.594, 7.104, 4.46], [4.984, 2.317, 7.992], [9.45, 2.503, 2.277], [2.332, 0.145, 9.93], [6.565, 2.304, 0.933], [7.569, 0.409, 3.31], [8.447, 5.19, 4.219], [0.199, 0.325, 3.416], [9.587, 2.46, 5.653], [7.173, 4.295, 6.515], [5.066, 1.944, 3.693], [0.059, 1.089, 0.045], [6.768, 1.131, 6.245], [5.171, 5.182, 1.523], [5.33, 9.856, 8.898], [0.925, 7.84, 0.104], [0.736, 7.988, 7.563], [2.569, 5.629, 8.761], [8.035, 5.038, 1.581], [3.056, 9.875, 4.347], [9.106, 9.87, 6.378]], "B": [[7.791, 0.713, 9.439], [9.956, 7.17, 5.63], [1.516, 5.04, 3.144], [5.588, 4.809, 4.071], [7.687, 8.588, 9.819], [1.156, 9.996, 6.184], [3.524, 8.404, 8.42], [6.625, 8.871, 4.87], [4.463, 0.728, 1.046], [3.651, 3.613, 10.252]], "O": [[6.616, 1.442, 4.454], [4.325, 5.528, 8.597], [1.501, 6.089, 10.146], [3.138, 0.797, 0.994], [3.38, 2.334, 7.329], [7.001, 1.783, 9.664], [10.09, 4.612, 8.606], [8.738, 4.049, 5.683], [7.361, 9.678, 5.792], [0.998, 4.385, 2.034], [5.222, 5.867, 3.201], [6.669, 5.079, 4.922], [0.199, 1.115, 1.82], [5.761, 6.335, 0.352], [2.004, 4.791, 7.304], [0.162, 7.719, 1.796], [1.642, 9.659, 3.276], [2.181, 6.225, 2.965], [4.647, 2.862, 9.669], [7.182, 9.743, 9.165], [8.785, 4.096, 2.861], [5.01, 3.648, 3.886], [7.261, 5.31, 7.967], [5.891, 7.862, 5.337], [4.893, 8.104, 8.455], [0.168, 10.248, 5.245], [7.831, 1.596, 1.995], [9.049, 9.671, 3.228], [9.338, 8.037, 6.495], [1.424, 1.555, 9.294], [8.139, 8.661, 0.752], [8.546, 1.276, 6.555], [3.819, 4.249, 1.083], [3.847, 0.996, 4.304], [10.177, 7.44, 8.956], [3.393, 9.739, 8.725], [6.595, 4.068, 1.286], [9.687, 1.879, 3.979], [6.234, 2.882, 6.837], [2.419, 9.671, 5.965], [0.73, 2.393, 6.519], [7.862, 6.418, 2.653], [3.713, 8.374, 3.64], [3.684, 6.107, 5.486], [0.847, 9.631, 10.236], [9.802, 2.963, 0.487], [1.337, 4.582, 4.402], [6.66, 9.221, 3.539], [0.519, 9.745, 7.399], [0.916, 6.916, 6.07], [9.087, 0.647, 9.384], [2.396, 3.865, 9.62], [2.632, 8.127, 0.84], [5.204, 1.612, 1.907], [2.473, 7.559, 8.196], [9.127, 5.563, 0.345], [9.399, 6.635, 4.549], [5.227, 10.298, 0.25], [7.543, 7.461, 9.112], [5.572, 0.655, 7.57]], "Ti": [[5.817, 6.391, 8.924], [8.989, 5.923, 8.884], [1.799, 2.851, 7.837], [2.174, 7.984, 2.503], [8.786, 8.033, 2.325], [0.585, 4.437, 0.249]]}}, "structure_relaxed_by_dft": {"cubic_cell_side_angstrom": 10.334, "positions_angstrom": {"Al": [[2.114, 5.482, 5.706], [4.601, 7.092, 4.455], [4.979, 2.325, 7.975], [9.46, 2.519, 2.279], [2.33, 0.149, 9.922], [6.577, 2.312, 0.945], [7.564, 0.413, 3.306], [8.425, 5.199, 4.209], [0.2, 0.326, 3.414], [9.58, 2.472, 5.653], [7.167, 4.299, 6.505], [5.056, 1.941, 3.687], [0.062, 1.096, 0.045], [6.766, 1.136, 6.239], [5.164, 5.196, 1.517], [5.333, 9.85, 8.893], [0.918, 7.832, 0.103], [0.731, 7.981, 7.558], [2.563, 5.632, 8.77], [8.023, 5.054, 1.579], [3.053, 9.86, 4.335], [9.105, 9.875, 6.379]], "B": [[7.79, 0.725, 9.43], [9.96, 7.158, 5.619], [1.505, 5.0, 3.15], [5.564, 4.8, 4.076], [7.685, 8.591, 9.808], [1.163, 9.995, 6.183], [3.518, 8.403, 8.418], [6.623, 8.866, 4.863], [4.47, 0.712, 1.049], [3.64, 3.607, 10.245]], "O": [[6.607, 1.443, 4.449], [4.319, 5.527, 8.628], [1.497, 6.079, 10.16], [3.144, 0.792, 0.989], [3.387, 2.368, 7.289], [6.995, 1.787, 9.668], [10.082, 4.595, 8.615], [8.732, 4.058, 5.679], [7.369, 9.679, 5.78], [0.985, 4.333, 2.043], [5.206, 5.863, 3.198], [6.657, 5.073, 4.92], [0.21, 1.122, 1.819], [5.771, 6.356, 0.361], [1.995, 4.796, 7.317], [0.153, 7.714, 1.787], [1.636, 9.64, 3.268], [2.138, 6.208, 2.949], [4.62, 2.844, 9.652], [7.184, 9.742, 9.146], [8.767, 4.104, 2.854], [4.989, 3.638, 3.894], [7.262, 5.309, 7.96], [5.896, 7.849, 5.335], [4.887, 8.098, 8.458], [0.172, 10.249, 5.241], [7.842, 1.602, 1.999], [9.042, 9.665, 3.228], [9.346, 8.034, 6.488], [1.43, 1.557, 9.283], [8.139, 8.67, 0.748], [8.543, 1.286, 6.553], [3.816, 4.257, 1.076], [3.833, 0.991, 4.285], [10.172, 7.428, 8.955], [3.39, 9.741, 8.715], [6.587, 4.076, 1.276], [9.683, 1.888, 3.979], [6.236, 2.883, 6.833], [2.424, 9.651, 5.955], [0.726, 2.4, 6.522], [7.851, 6.431, 2.653], [3.712, 8.359, 3.639], [3.697, 6.074, 5.469], [0.851, 9.621, 10.23], [9.784, 2.961, 0.477], [1.355, 4.545, 4.416], [6.648, 9.224, 3.53], [0.523, 9.742, 7.399], [0.93, 6.898, 6.07], [9.089, 0.659, 9.366], [2.376, 3.862, 9.619], [2.641, 8.112, 0.839], [5.218, 1.604, 1.906], [2.462, 7.553, 8.208], [9.129, 5.561, 0.351], [9.406, 6.621, 4.537], [5.23, 10.257, 0.259], [7.543, 7.455, 9.107], [5.569, 0.659, 7.561]], "Ti": [[5.817, 6.392, 8.923], [8.976, 5.91, 8.877], [1.808, 2.851, 7.832], [2.179, 7.963, 2.499], [8.782, 8.035, 2.318], [0.578, 4.423, 0.251]]}}, "run_times": ["melt and quench on the learned potential PET-MAD-S 1.6 (with VASP's single points, to correct its pressure), 6 runs (98 to 101 atoms): 4,385 to 7,080 s each on 4 vCPUs (AMD EPYC).", "r²SCAN+rVV10 relaxation in VASP, 6 runs (98 to 101 atoms): 279 to 1,692 s each on 16 vCPUs (AMD EPYC, Intel Xeon).", "r²SCAN response to a field in VASP, 4 runs (98 atoms): 809 to 1,149 s each on 16 vCPUs (AMD EPYC, Intel Xeon).", "r²SCAN+rVV10 force constants in VASP, 4 runs (98 atoms): 535 to 998 s each on 16 vCPUs (AMD EPYC, Intel Xeon).", "r²SCAN+rVV10 elastic constants in VASP, 6 runs (98 to 101 atoms): 715 to 1,029 s each on 16 vCPUs (AMD EPYC, Intel Xeon).", "HSE06 levels in VASP, 4 runs (98 atoms): 109 to 138 s each on 16 vCPUs (AMD EPYC).", "r²SCAN optical spectrum in VASP, 4 runs (98 atoms): 400 to 608 s each on 16 vCPUs (AMD EPYC, Intel Xeon)."]}